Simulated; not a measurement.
{"formula": "CaRuRh2Ga4", "space_group": "R-3m", "property": "orbital make-up of the electronic states", "method": {"name": "r²SCAN, with Löwdin's projections of the states", "program": "our DFT code", "known_error": "In our tests on 61 crystals, our DFT code and VASP agreed within 0.05 eV on a centre and 1 point on a share nine times in ten, but another choice of orbitals often changes a share by 10 to 60% of itself, and typically moves a centre by 0.1 eV, or by 0.3 for an early metal's d and 0.7 for a metal's p."}, "notes": ["Our DFT code projects the states on free atoms' orbitals, made orthogonal by Löwdin's method, and our own script averages over energy, so counts and shares are approximate.", "A shell's centre is the mean energy of the middle 80% of its filled states, over all its element's atoms, and its marks are the means around their 10% and 90% points. Its count includes its share of the bonds, so a formally empty shell has one too.", "Energies are from the Fermi level, and states are counted down to −12 eV, or −17 for Ga 4s and Ga 4p. A shell may have gaps between its marks, so its centre is a mean and needn't be a level. Weight in a distant band can pull a mark far out, and the centre too.", "Densities of states are of both spins, and are converged to about 5%, except beside narrow peaks and in dips. Those at the Fermi level are averaged over about 0.1 eV, so beside a steep edge they take in its tail.", "The rest of the states lies in shells that aren't named, such as most elements' outer s, or in no orbital, as between the atoms. Most metals' empty p shells aren't projected on, so their neighbours' counts and shares take in part of that weight.", "The empty d shell of Ca is projected on for the shares, and not for the counts.", "The d shell of Ca is wide enough to take in part of the neighbours' states, so its weight at the Fermi level can be too high."], "values": {"filled_shells": {"Ru 4d": {"electrons_per_atom": 7.6, "centre_eV": -2.24, "lower_mark_eV": -5.3, "upper_mark_eV": -0.6}, "Rh 4d": {"electrons_per_atom": 8.4, "centre_eV": -2.45, "lower_mark_eV": -4.7, "upper_mark_eV": -1.0}, "Ga 4s": {"electrons_per_atom": 1.1, "centre_eV": -6.8, "lower_mark_eV": -9.2, "upper_mark_eV": -2.5}, "Ga 4p": {"electrons_per_atom": 2.1, "centre_eV": -3.31, "lower_mark_eV": -7.6, "upper_mark_eV": -0.7}}, "states_at_the_fermi_level_per_eV_per_atom": 0.27, "mean_states_per_eV_per_atom_in_ranges_from_the_fermi_level": {"−1.5 to 0 eV": 0.84, "−0.3 to 0 eV": 0.47, "0 to 0.3 eV": 0.18, "0 to 1.5 eV": 0.34}, "shares_at_the_fermi_level_percent": {"Ga 4p": 32, "Rh 4d": 27, "Ru 4d": 20, "Ga 4s": 8, "Ca 3d": 8, "the rest": 6}, "states_at_the_fermi_level_per_eV_per_atom_of_its_element": {"Ca 3d": 0.17, "Ru 4d": 0.45, "Rh 4d": 0.3, "Ga 4s": 0.042, "Ga 4p": 0.17}}, "structure": {"cell": {"a": 4.172, "c": 26.767}, "sites": [["Ca", "3a", 0, 0, 0], ["Ru", "3b", 0, 0, 0.5], ["Rh", "6c", 0, 0, 0.2361], ["Ga", "6c", 0, 0, 0.1337], ["Ga", "6c", 0, 0, 0.4054]], "relaxed_in": "r²SCAN", "starting_structure": "a calculated one from the Alexandria database"}, "ground_state": {"method": "r²SCAN", "program": "our DFT code", "energy_above_hull_meV_per_atom": 46, "magnetic_order": "none"}, "notes_on_the_results": {"notes": ["Within 1.5 eV of the Fermi level the density of states, per eV and atom and averaged over about 0.1 eV, is highest (1.60) at −1.10 eV. It stays above half of that from −1.78 to −0.93 eV, which reaches beyond those 1.5 eV. Within 1.5 eV of the Fermi level it is lowest (0.16) at +0.20 eV."]}, "run_times": {"this_property": ["Our DFT code, r²SCAN single point with density of states, 2 runs (8 atoms, 10×10×10 k-mesh, 18×18×18 k-mesh for the density of states): 29 to 30 s each on 16 vCPUs (AMD EPYC).", "Of these, the runs added for the analysis of the shells (methods run: r²SCAN) used 8.0 vCPU-minutes.", "Of these, the runs added for the analysis of the Fermi level (methods run: r²SCAN) used 7.7 vCPU-minutes.", "A calculation may also rest on runs that weren't added for it."]}}